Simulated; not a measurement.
{"formula": "CaMnZr2N4", "space_group": "Cmcm", "property": "electric field gradients and quadrupole couplings", "method": {"name": "r²SCAN", "program": "dft", "known_error": "In our tests on 74 crystals, none a known magnet or with a U, 83 quadrupole couplings lay typically 10% from the measured ones, but small ones can be far off, and in four salts with nearly degenerate d orbitals Fe's Mössbauer splittings were mostly 1.6 to 3 times too large."}, "notes": ["The gradients are for atoms at rest. Vzz is the tensor's principal value of largest size. A coupling is the size of eQVzz/h, for the isotope's tabulated quadrupole moment Q (Stone, IAEA, INDC(NDS)-0833, 2021). A site's number counts its element's sites in the structure's order.", "The remaining notes are on the crystal's structure and ground state.", "r²SCAN can give a metal moments that are too large, or that the real one lacks, and can choose the wrong order."], "caution": "Some of these results are doubtful; see the notes after them.", "structure": {"cell": {"a": 3.261, "b": 11.048, "c": 11.399}, "sites": [["Ca", "4c", 0, 0.1014, 0.25], ["Mn", "4c", 0, 0.8363, 0.25], ["Zr", "8f", 0, 0.367, 0.0476], ["N", "4a", 0, 0, 0], ["N", "4c", 0, 0.4358, 0.25], ["N", "8f", 0, 0.2615, 0.6075]], "relaxed_in": "r²SCAN", "starting_structure": "a calculated one from the Alexandria database"}, "values": {"sites": {"Ca": {"Vzz_1e21_V_per_m2": 2.62, "asymmetry": 0.55, "isotope": "43Ca", "quadrupole_coupling_size_MHz": 2.59, "highest_NQR_line_MHz": 0.537}, "Mn": {"Vzz_1e21_V_per_m2": 1.25, "asymmetry": 0.63, "Vzz_axis": "along b", "isotope": "55Mn", "quadrupole_coupling_size_MHz": 9.97, "highest_NQR_line_MHz": 2.81}, "Zr": {"Vzz_1e21_V_per_m2": 3.03, "asymmetry": 0.17, "isotope": "91Zr", "quadrupole_coupling_size_MHz": 12.9, "highest_NQR_line_MHz": 3.85}, "N1": {"Vzz_1e21_V_per_m2": 1.6, "asymmetry": 0.89, "isotope": "14N", "quadrupole_coupling_size_MHz": 0.792, "highest_NQR_line_MHz": 0.771}, "N2": {"Vzz_1e21_V_per_m2": 0.76, "asymmetry": 0.55, "isotope": "14N", "quadrupole_coupling_size_MHz": 0.377, "highest_NQR_line_MHz": 0.335}, "N3": {"Vzz_1e21_V_per_m2": 1.17, "asymmetry": 0.16, "isotope": "14N", "quadrupole_coupling_size_MHz": 0.58, "highest_NQR_line_MHz": 0.459}}}, "ground_state": {"method": "r²SCAN", "program": "dft", "energy_above_hull_meV_per_atom": 72, "magnetic_order": "antiferromagnetic"}, "notes_on_the_results": {"notes": ["By Löwdin's projections, Mn's d orbitals hold 5.48 electrons, and dxy + dx²−y² − (dxz + dyz)/2 − dz² is +0.01, with z along the axis of Vzz. These counts move charge from anions to cations, so they compare only between sites with like neighbours, and to about 0.03 electron. A positive imbalance makes Vzz more positive, but uneven p orbitals, which aren't counted, often outweigh it.", "At Ca, Zr, N1, N2 and N3, a coarser mesh of k-points may change the gradient by up to a quarter, or by 0.04 × 10²¹ V/m² where it is small.", "The gradients are those of the magnetic state, whose order, uneven filling of the orbitals or slight distortion can give a site a gradient or an asymmetry that the structure's symmetry forbids. Where it makes a site's atoms differ, the largest is given. Vzz runs from +2.87 to +3.03 at Zr. An NQR line leaves out the hyperfine field of that order, which would split it.", "Where the asymmetry is near 1, Vzz's sign and axis say little.", "The remaining notes are on the crystal's structure and ground state.", "The ground state's bands, in r²SCAN, touch or overlap only slightly, and that functional can close a real gap."]}, "run_times": {"this_property": ["r²SCAN single point with electric field gradients, 2 runs (32 atoms, spin-polarised): 53 s (147 k-points) and 75 s (280 k-points) on 16 vCPUs.", "r²SCAN single point (32 atoms, 320 k-points, spin-polarised): 2.8 min on 16 vCPUs (AMD EPYC).", "Together these used 79 vCPU-minutes."]}}